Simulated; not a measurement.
{"formula": "MgNi6P4", "space_group": "P-6m2", "property": "orbital make-up of the electronic states", "method": {"name": "r²SCAN, with Löwdin's projections of the states", "program": "our DFT code", "known_error": "In our tests on 61 crystals, our DFT code and VASP agreed within 0.05 eV on a centre and 1 point on a share nine times in ten, but another choice of orbitals often changes a share by 10 to 60% of itself, and typically moves a centre by 0.1 eV, or by 0.3 for an early metal's d and 0.7 for a metal's p."}, "notes": ["Our DFT code projects the states on free atoms' orbitals, made orthogonal by Löwdin's method, and our own script averages over energy, so counts and shares are approximate.", "A shell's centre is the mean energy of the middle 80% of its filled states, over all its element's atoms, and its marks are the means around their 10% and 90% points. Its count includes its share of the bonds, so a formally empty shell has one too.", "Energies are from the Fermi level, and states are counted down to −12 eV, or −17 for P 3p. A shell may have gaps between its marks, so its centre is a mean and needn't be a level. Weight in a distant band can pull a mark far out, and the centre too.", "Densities of states are of both spins, and are converged to about 5%, except beside narrow peaks and in dips. Those at the Fermi level are averaged over about 0.1 eV, so beside a steep edge they take in its tail.", "The rest of the states lies in shells that aren't named, such as most elements' outer s, or in no orbital, as between the atoms. Most metals' empty p shells aren't projected on, so their neighbours' counts and shares take in part of that weight."], "structure": {"cell": {"a": 6.623, "c": 3.415}, "sites": [["Mg", "1a", 0, 0, 0], ["Ni", "3j", 0.5369, 0.4631, 0], ["Ni", "3k", 0.1982, 0.8018, 0.5], ["P", "1c", "1/3", "2/3", 0], ["P", "3k", 0.8173, 0.1827, 0.5]], "relaxed_in": "r²SCAN", "starting_structure": "a calculated one from the Alexandria database"}, "values": {"filled_shells": {"Ni 3d": {"electrons_per_atom": 8.8, "centre_eV": -2.72, "lower_mark_eV": -4.9, "upper_mark_eV": -1.2}, "P 3p": {"electrons_per_atom": 4.0, "centre_eV": -5.39, "lower_mark_eV": -7.8, "upper_mark_eV": -1.6}}, "states_at_the_fermi_level_per_eV_per_atom": 0.47, "mean_states_per_eV_per_atom_in_ranges_from_the_fermi_level": {"−1.5 to 0 eV": 0.57, "−0.3 to 0 eV": 0.61, "0 to 0.3 eV": 0.34, "0 to 1.5 eV": 0.44}, "shares_at_the_fermi_level_percent": {"Ni 3d": 63, "P 3p": 26, "the rest": 11}, "states_at_the_fermi_level_per_eV_per_atom_of_its_element": {"Ni 3d": 0.55, "P 3p": 0.34}}, "ground_state": {"method": "r²SCAN", "program": "our DFT code", "energy_above_hull_meV_per_atom": 26, "magnetic_order": "none"}, "notes_on_the_results": {"notes": ["Within 1.5 eV of the Fermi level the density of states, per eV and atom and averaged over about 0.1 eV, is highest (0.91) at the lower end of that range. Within 1.5 eV of the Fermi level it is lowest (0.32) at +0.15 eV."]}, "run_times": {"this_property": ["Our DFT code, r²SCAN single point with density of states (11 atoms, 360 k-points, 2,736-point k-mesh for the density of states): 29 s on 16 vCPUs (Intel Xeon)."]}}